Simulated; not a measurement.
{"formula": "Cs4Mg3H10", "space_group": "Cmce", "property": "point defect", "of": {"defect": "Fe on Mg's site", "site": ["Mg", "4a", 0, 0, 0]}, "method": {"name": "HSE06 supercell at one k-point, with the atoms held where r²SCAN left them after a search in PBEsol, and corrected for its size", "program": "VASP 6.6.1, with our DFT code for the band gap and the permittivities, and pydefect 0.10.1 for the correction", "known_error": "Twelve levels of V to Ni in five semiconductors, none an oxide or halide, lay 0.2 eV too near the valence band on average and up to 0.75."}, "notes": ["VASP then ran HSE06 on four of the defect's structures and on the perfect cell, with the atoms held. Those are the states that were stable in r²SCAN or might become so, with any other spin that lay lowest in PBEsol but that neither of the two could hold, and the hybrid hasn't tested any other charge. The valence-band top is the perfect cell's highest level, moved by r²SCAN's step from its k-point to the true top, and the gap of 4.3 eV is HSE06's by our DFT code.", "Where Fe has a partly filled d or f shell, its levels are less sure, since its structures and spins come from semilocal functionals, and a hybrid too can misplace such a shell.", "An electron that might trap itself beside it wasn't sought. Only the nearest neighbours are listed, so longer bonds may be left out.", "The remaining notes are on the crystal's structure and ground state.", "The measured crystal that matches it was made under high pressure, and may be only metastable at normal pressure.", "The gap in r²SCAN is typically 20 to 30% too narrow, by our tests."], "caution": "Some of these results are doubtful; see the notes after them.", "values": {"host_band_gap_eV": 4.27, "stable_charges": null, "transition_levels": [{"charges": "+2/+1", "above_valence_band_eV": null, "below_conduction_band_eV": null}, {"charges": "+1/0", "above_valence_band_eV": 2.3, "below_conduction_band_eV": 1.97}, {"charges": "0/-1", "above_valence_band_eV": 3.91, "below_conduction_band_eV": 0.36}]}, "structure": {"cell": {"a": 6.236, "b": 14.729, "c": 13.708}, "sites": [["Cs", "8f", 0, 0.0464, 0.3609], ["Cs", "8f", 0, 0.2459, 0.1056], ["Mg", "4a", 0, 0, 0], ["Mg", "8f", 0, 0.1168, 0.8441], ["H", "8e", 0.25, 0.3918, 0.25], ["H", "8f", 0, 0.0235, 0.1416], ["H", "8f", 0, 0.2553, 0.3535], ["H", "16g", 0.2056, 0.0945, 0.9603]], "relaxed_in": "r²SCAN", "starting_structure": "a measured one, of the deuterated compound, from the Crystallography Open Database"}, "ground_state": {"method": "r²SCAN", "program": "our DFT code", "energy_above_hull_meV_per_atom": 0, "magnetic_order": "none"}, "notes_on_the_results": {"notes": ["Charges from +2 to −2 were calculated, in a supercell of 102 atoms whose images lie 11.9 Å apart. There, at one mean-value k-point, away from Γ, VASP relaxed 23 defect structures with PBEsol, and then, with r²SCAN, the best at each charge that the defect held. A relaxation stops, often at its first step in the second functional, once it is predicted to gain under 4 meV more in the first or 8 meV in the second, and that gain is counted. One that runs out of steps may have up to 50 meV left. The size correction (after Kumagai and Oba) uses a static permittivity of 7.1 to 9.8 by axis. Of two sites it is on the one that is lowest at a charge of 0, by 1.16 eV in PBEsol. Its other charges were started only there, and on another site its levels may differ.", "The study in r²SCAN has these doubts. At a charge of +2, but for the move of the valence-band top to HSE06's, holes are bound hardly more deeply than in the perfect crystal, if at all, and may lie on the host. So that charge isn't counted. Whether a charge more positive than +1 is stable isn't known, since that turns on an energy that this method can't give. The hybrid ran only on its structures, so a level beside a charge of +2 isn't settled here either.", "As the Fermi level rises through the gap, the defect's charge seems to go from +2 to +1, then 0, then −1. (+2/+1) isn't settled, and came out 0.37 eV above the valence-band top and 3.90 eV below the conduction-band bottom. (+1/0) lies 2.30 eV above the valence-band top and 1.97 eV below the conduction-band bottom. (0/−1) lies 3.91 eV above the valence-band top and 0.36 eV below the conduction-band bottom.", "Counting from the valence-band top, the study from r²SCAN's energies, in the same gap, has (+2/+1) at 0.35 eV; (+1/0) at 2.24 eV. Not all of that study's levels are settled.", "At a charge of 0, it has 6 H at 1.63 Å, where Mg had 6 H at 1.97 Å. At a charge of −1, with three unpaired electrons and 97% of the atoms' spin on one Fe, it has 6 H at 1.87 to 1.90 Å, where Mg had 6 H at 1.97 Å. At a charge of +1, with one unpaired electron and 93% of the atoms' spin on one Fe, it has 6 H at 1.60 Å, where Mg had 6 H at 1.97 Å. At a charge of +2, with two unpaired electrons and 93% of the atoms' spin on one Fe, it has 6 H at 1.59 Å, where Mg had 6 H at 1.97 Å.", "HSE06 often makes so wide a gap too narrow, by a few tenths of an eV or, in the widest, by over 2 eV, so levels may lie further from one edge or both than is given, and one just inside the true gap may be missed."]}, "run_times": {"this_property": ["Our DFT code, r²SCAN single point (34 atoms, 16 k-points): 19 s on 4 vCPUs (Intel Xeon).", "Our DFT code, HSE06 single point with band energies (34 atoms, 12 k-points, bands at 2 k-points): 2.5 min on 16 vCPUs (AMD EPYC).", "Our DFT code, r²SCAN single point with band energies (34 atoms, 40 k-points, bands at 4 k-points): 7 s on 16 vCPUs (AMD EPYC).", "Our DFT code, r²SCAN DFPT Γ-point phonons, permittivity and Born charges with their ground state (34 atoms, 16 k-points, further k-points of its own for the field's response): 74 s on 16 vCPUs (AMD EPYC).", "pydefect, finite-size charge corrections, 26 runs: 2 to 3 s each on 4 vCPUs (AMD EPYC), summing to 58 s.", "Its runs, timed or not, include those on the perfect crystal, and the semilocal search for the defect's structures."]}}